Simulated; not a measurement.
{"formula": "BaPr2CuO5", "space_group": "P4/mbm", "property": "magnetic ground state among collinear orders", "method": {"name": "r²SCAN+U (U = 3 eV on Cu)", "program": "our DFT code", "known_error": "It can choose the wrong order, or give one to a crystal that really has none, and on three antiferromagnets of divalent Cu in our tests, r²SCAN with a U made the strongest coupling 1.3 to 1.9 times the measured one. Its competing phases and elements may have used one too. Put on one zero, their energies agreed within 0.13 meV per atom in nine of ten, but about one magnetic run in fifty ended in another state."}, "notes": ["The moments are spins alone, and a site's is that within a sphere whose radius is about 0.4 of its atom's shortest bond.", "A label such as O2 counts that element's sites, in the structure's order.", "Pr is calculated as trivalent, with its 4f electrons held in the core, so their moment and levels are left out. Its PAW file is pslibrary's, regenerated with an added f projector that was set by agreement with VASP.", "Pr's filled 4f level can really lie above the anions' bands, and narrow the gap greatly.", "In our tests on ten oxides and oxychlorides of divalent Cu, the gap in r²SCAN with a U missed measured ones by 0.4 eV on average, and was from 1.0 too narrow to 0.4 too wide."], "caution": "Some of these results are doubtful; see the notes after them.", "structure": {"cell": {"a": 6.776, "c": 5.857}, "sites": [["Ba", "2a", 0, 0, 0], ["Pr", "4h", 0.1722, 0.6722, 0.5], ["Cu", "2d", 0, 0.5, 0], ["O", "2b", 0, 0, 0.5], ["O", "8k", 0.3612, 0.8612, 0.2398]], "relaxed_in": "r²SCAN+U (U = 3 eV on Cu)", "starting_structure": "a calculated one from the Materials Project"}, "values": {"magnetic_order_without_4f_moments": "ferromagnetic", "kind_of_order_is_decided_in_this_method": false, "net_moment_without_4f_moments_μB_per_formula_unit": 1.0, "magnetisation_without_4f_moments_T": 0.087, "site_moments_without_4f_moments_μB": {"Cu": 0.63, "O2": 0.09}, "list_of_orders": [{"order": "parallel spins", "energy_meV_per_magnetic_atom": 0}, {"order": "spins opposed in all of the Cu–Cu pairs at 4.79 Å, all at 5.86 Å and none at 6.78 Å", "energy_meV_per_magnetic_atom": 0.1}, {"order": "spins opposed in half of the Cu–Cu pairs at 4.79 Å, none at 5.86 Å and half at 6.78 Å", "energy_meV_per_magnetic_atom": 0.5}, {"order": "spins opposed in half of the Cu–Cu pairs at 4.79 Å, none at 5.86 Å and all at 6.78 Å", "energy_meV_per_magnetic_atom": 0.5}]}, "ground_state": {"method": "r²SCAN+U", "program": "our DFT code", "energy_above_hull_meV_per_atom": 0}, "notes_on_the_results": {"notes": ["By their coarse meshes of k-points, the list's energies can be several meV off.", "The magnetic order is undecided, since the lowest states are too close to rank with confidence. One of them has opposed spins and no net moment, and the values are for another.", "This is the lowest state found from nine collinear starts. The list's distances and energies, per Cu, are from rougher runs with fewer k-points, on the structure relaxed from parallel spins. With the full k-points, and relaxed only where that promised a gain, the best other state lies 0.1 meV per Cu higher. The gap depends on the order: in r²SCAN+U and on the same k-points, another state, with opposed spins and no net moment, has a gap that is 0.13 eV wider. The list leaves out further states, from +0.6 up.", "The electrons with a U may settle in several states, and this is the lowest that a search found in this cell."]}}